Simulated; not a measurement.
{"formula": "Li4TcH5", "space_group": "I4/m", "property": "spin–orbit splittings at the band edges", "method": {"name": "r²SCAN with spin–orbit coupling", "program": "dft", "known_error": "In our tests on 11 semiconductors with no atom heavier than tellurium, r²SCAN's split-off energies were typically 5% under the measured ones (in Carrier and Wei, arXiv:cond-mat/0403409), while its gaps are usually too narrow, and its spin splittings have had only one test against measurement (Sakano et al., arXiv:1205.3005)."}, "notes": ["The bands, and so the gap, were made self-consistent with spin–orbit coupling, with no atom moved.", "The crystal has an inversion, which with time reversal keeps every level twofold, so no band's spins are split.", "Coordinates of k are in the reciprocal axes of the conventional cell."], "structure": {"cell": {"a": 6.56, "c": 3.745}, "sites": [["Li", "8h", 0.2159, 0.3782, 0], ["Tc", "2a", 0, 0, 0], ["H", "2b", 0, 0, 0.5], ["H", "8h", 0.0607, 0.7342, 0]], "relaxed_in": "r²SCAN", "starting_structure": "a calculated one from the Alexandria database"}, "values": {"r²SCAN_gap_without_the_coupling_eV": 0.96, "r²SCAN_gap_with_the_coupling_eV": 0.95, "valence_top_at": "zone-boundary point k = (1, 0, 0)", "conduction_bottom_at": "near k = (0.01, 0.01, 0.53)", "valence_spin_splitting_meV": 0, "valence_spin_splitting_coefficient_α_eV_Å": 0, "conduction_spin_splitting_meV": 0, "conduction_spin_splitting_coefficient_α_eV_Å": 0}, "ground_state": {"method": "r²SCAN", "program": "dft", "energy_above_hull_meV_per_atom": 0, "magnetic_order": "none"}, "notes_on_the_results": {"notes": ["Without the coupling, neither edge is a threefold level that lies clear of the other bands, so no split-off energy is given.", "The remaining notes are on the crystal's structure and ground state.", "At its size, the gap in r²SCAN is typically 20 to 40% too narrow, by our tests, and can be under half the real one."]}, "run_times": {"this_property": ["r²SCAN+SOC single point with band energies (10 atoms, 108 k-points, with a search for the band edges over many further k-points): 4 s on 16 vCPUs (Intel Xeon)."]}}